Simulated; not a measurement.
{"formula": "BaSrSb2", "space_group": "Cm", "property": "orbital make-up of the electronic states", "method": {"name": "r²SCAN+rVV10, with Löwdin's projections of the states", "program": "our DFT code", "known_error": "In our tests on 61 crystals, our DFT code and VASP agreed within 0.05 eV on a centre and 1 point on a share nine times in ten, but another choice of orbitals often changes a share by 10 to 60% of itself, and typically moves a centre by 0.1 eV, or by 0.3 for an early metal's d and 0.7 for a metal's p."}, "notes": ["Our DFT code projects the states on free atoms' orbitals, made orthogonal by Löwdin's method, and our own script averages over energy, so counts and shares are approximate.", "A shell's centre is the mean energy of the middle 80% of its filled states, over all its element's atoms, and its marks are the means around their 10% and 90% points. Its count includes its share of the bonds, so a formally empty shell has one too.", "Energies are from the Fermi level, and states are counted down to −17 eV. A shell may have gaps between its marks, so its centre is a mean and needn't be a level. Weight in a distant band can pull a mark far out, and the centre too.", "Densities of states are of both spins, and are converged to about 5%, except beside narrow peaks and in dips. Those at the Fermi level are averaged over about 0.1 eV, so beside a steep edge they take in its tail.", "The rest of the states lies in shells that aren't named, such as most elements' outer s, or in no orbital, as between the atoms. Most metals' empty p shells aren't projected on, so their neighbours' counts and shares take in part of that weight.", "The empty d shells of Ba and Sr are projected on for the shares, and not for the counts.", "The d shells of Ba and Sr are wide enough to take in part of the neighbours' states, so their weight at the Fermi level can be too high.", "These states are calculated without spin–orbit coupling, which would split Ba 5p and Sb 5p."], "caution": "The crystal's structure or ground state is in some doubt; see the notes after the results.", "values": {"filled_shells": {"Ba 5p": {"electrons_per_atom": 6.0, "centre_eV": -13.97, "lower_mark_eV": -14.1, "upper_mark_eV": -13.6}, "Sb 5s": {"electrons_per_atom": 1.8, "centre_eV": -9.03, "lower_mark_eV": -10.2, "upper_mark_eV": -7.3}, "Sb 5p": {"electrons_per_atom": 4.4, "centre_eV": -2.2, "lower_mark_eV": -4.1, "upper_mark_eV": -0.8}}, "states_at_the_fermi_level_per_eV_per_atom": 0.12, "mean_states_per_eV_per_atom_in_ranges_from_the_fermi_level": {"−1.5 to 0 eV": 0.5, "−0.3 to 0 eV": 0.08, "0 to 0.3 eV": 0.25, "0 to 1.5 eV": 0.41}, "shares_at_the_fermi_level_percent": {"Sb 5p": 54, "Ba 5d": 17, "Sr 4d": 16, "Sb 5s": 5, "the rest": 7}, "states_at_the_fermi_level_per_eV_per_atom_of_its_element": {"Ba 5d": 0.085, "Sr 4d": 0.081, "Sb 5s": 0.013, "Sb 5p": 0.13}}, "structure": {"cell": {"a": 12.438, "b": 4.753, "c": 5.118, "beta": 100.56}, "sites": [["Ba", "2a", 0, 0, 0], ["Sr", "2a", 0.253, 0, 0.4894], ["Sb", "2a", 0.5336, 0, 0.5316], ["Sb", "2a", 0.7242, 0, 0.9464]], "relaxed_in": "r²SCAN+rVV10", "starting_structure": "a calculated one from the Alexandria database"}, "ground_state": {"method": "r²SCAN+rVV10", "program": "our DFT code", "energy_above_hull_meV_per_atom": 86, "magnetic_order": "none"}, "notes_on_the_results": {"notes": ["Within 1.5 eV of the Fermi level the density of states, per eV and atom and averaged over about 0.1 eV, is highest (0.82) at −0.90 eV. Within 1.5 eV of the Fermi level it is lowest (0.073) at −0.15 eV.", "The remaining notes are on the crystal's structure and ground state.", "Another structure of this formula, one from OQMD in space group P-62m, lies 72 meV per atom below the crystal."]}, "run_times": {"this_property": ["Our DFT code, r²SCAN+rVV10 single point with density of states, 2 runs (4 atoms, 448 k-points, 2,925-point k-mesh for the density of states): 45 to 68 s each on 16 vCPUs (Intel Xeon).", "Of these, the runs added for the analysis of the shells (methods run: r²SCAN+rVV10) used 18 vCPU-minutes.", "Of these, the runs added for the analysis of the Fermi level (methods run: r²SCAN+rVV10) used 12 vCPU-minutes.", "A calculation may also rest on runs that weren't added for it."]}}